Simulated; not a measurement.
{"formula": "ZrRuGa", "space_group": "P-62m", "property": "optical response and colour of a metal", "method": {"name": "r²SCAN", "program": "dft", "known_error": "In our tests on 21 metals, its reflectance near 633 nm missed the measured one by 4 percentage points in the median, but by 19 to 28 in copper, TiN and AuAl₂, and in an earlier test by 38 in VN."}, "notes": ["The spectrum is that of independent particles, without local fields or spin–orbit coupling. The free electrons' damping isn't calculated, but taken as 0.1 eV. The transitions between bands are smeared by 0.1 eV, and their lifetimes, which would smooth peaks and dips, are left out.", "A reflectance is a flat surface's at normal incidence, and the colour is that of its mirror reflection in daylight. They and ε are means over polarisations. The film is free-standing and has that mean ε, and the sunlight is AM1.5G. The sphere is far smaller than the wavelength, and a value for a range is a mean over photon energy. The dip is the lowest clear local minimum from 390 to 750 nm, and its place is only rough.", "The lowest plasmon is taken as the first energy at which ε₁ rises through zero with an ε₂ under 2, or under 5 if that zero is sharp. The strongest peak of energy loss can lie far higher. Over 8 eV ε₁ often grazes zero, so the plasmon can be many eV wide, and another zero could have counted. Its energy hasn't been tested against measurement."], "values": {"unscreened_plasma_energy_of_free_electrons_eV": 3.47, "least_unscreened_plasma_energy_over_polarisations_eV": 3.24, "polarisation_of_plasmon_and_onset": "along c", "lowest_plasmon_eV": 16.79, "interband_onset_eV": null, "reflectance_percent": {"450 nm": 51, "550 nm": 49, "633 nm": 45, "650 nm": 44}, "permittivity_at_633_nm": {"ε1": 11, "ε2": 16}, "dip_in_reflectance": {"wavelength_nm": 650, "reflectance_percent": 44}, "interband_ε2": {"0.5 eV": 58, "0.75 eV": 33, "1 eV": 36, "1.25 eV": 29, "1.5 eV": 21, "2 eV": 16, "3 eV": 22, "5 eV": 15}, "colour_CIELAB": {"L*": 75, "a*": -3, "b*": -4, "C*": 5}, "sunlight_absorbed_by_an_opaque_piece_percent": 46, "daylight_through_a_10_nm_film_percent": 21, "width_of_hyperbolic_range_eV": 0.0, "absorption_of_a_small_sphere_in_water_um2_per_um3": {"400 to 700 nm": 9.8, "700 to 1350 nm": 5.7}, "mean_interband_ε2_from_800_to_2500_nm": 33}, "structure": {"cell": {"a": 7.281, "c": 3.291}, "sites": [["Zr", "3f", 0.3936, 0, 0], ["Ru", "1a", 0, 0, 0], ["Ru", "2d", "1/3", "2/3", 0.5], ["Ga", "3g", 0.7267, 0, 0.5]], "relaxed_in": "r²SCAN", "starting_structure": "a calculated one from the Open Quantum Materials Database"}, "ground_state": {"method": "r²SCAN", "program": "dft", "energy_above_hull_meV_per_atom": 64, "magnetic_order": "none"}, "notes_on_the_results": {"notes": ["The free electrons' plasma energy is 3.47 eV (3.2 across c and 3.9 along c). The plasmon is given for light polarised along c, where the crystal conducts best. That polarisation's ε₁ first rises through zero at 1.00 eV, but with an ε₂ of 28 that is too damped to count as a plasmon. The lowest zero that is sharp, or has little loss, is the plasmon at 16.79 eV.", "Up to 8 eV, the mean ε₂ of the transitions between bands has a local peak of 24 at 2.5 eV. For light polarised along c, the ε₂ of the transitions between bands is already over 1 at 0.3 eV, the lowest energy that is looked at, so no onset is given. A clear window, in which it stays under 1 just above the plasmon, is looked for only where the plasmon lies under 5 eV.", "At 633 nm, depending on the polarisation, it reflects 46% across c and 43% along c, a contrast of 3 points.", "Between 0.5 and 5 eV, a small sphere of it in water absorbs with its most prominent peak at 1.64 eV, where its cross-section for each volume is 9.1 μm² per μm³ and ε is 3.5 + 15i for the polarisation that absorbs most. By 5 eV that cross-section has risen further, to 37. The sphere's plasmon needs ε₁ near −3.5 and a small ε₂.", "From 1.47 eV to 1.83 eV, ε₁ is negative for one polarisation and positive for another, and that is the widest of several such stretches. But to count as hyperbolic it has to be larger in size than ε₂ in both, and no such range is 0.05 eV wide. Within that stretch it comes nearest at 1.57 eV, where ε is 1.4 + 18i across c and −1.7 + 21i along c.", "The remaining notes are on the crystal's structure and ground state.", "The crystal lies 64 meV per atom above another structure of this formula, one built by analogy with a form of HfRuSi, in space group P-62m too but with its atoms arranged differently."]}, "run_times": {"this_property": ["r²SCAN single point with independent-particle optics (9 atoms, 468 k-points, 139 bands, k·p interpolation between the k-points): 60 s on 4 vCPUs (AMD EPYC)."]}}